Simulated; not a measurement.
{"formula": "BiTa2O6F", "space_group": "Imma", "property": "spin–orbit splittings at the band edges", "method": {"name": "r²SCAN with spin–orbit coupling", "program": "dft", "known_error": "In our tests on 11 semiconductors with no atom heavier than tellurium, r²SCAN's split-off energies were typically 5% under the measured ones (in Carrier and Wei, arXiv:cond-mat/0403409), while its gaps are usually too narrow, and its spin splittings have had only one test against measurement (Sakano et al., arXiv:1205.3005)."}, "notes": ["The bands, and so the gap, were made self-consistent with spin–orbit coupling, with no atom moved.", "The crystal has an inversion, which with time reversal keeps every level twofold, so no band's spins are split.", "Coordinates of k are in the reciprocal axes of the conventional cell.", "The remaining notes are on the crystal's structure and ground state.", "With spin–orbit coupling a gap in r²SCAN is usually too narrow, so it needn't be nearer the real one than the gap without."], "structure": {"cell": {"a": 7.305, "b": 7.511, "c": 10.423}, "sites": [["Bi", "4a", 0, 0, 0], ["Ta", "4b", 0, 0, 0.5], ["Ta", "4c", 0.25, 0.25, 0.25], ["O", "4e", 0, 0.25, 0.1774], ["O", "4e", 0, 0.25, 0.5526], ["O", "16j", 0.2025, 0.0641, 0.3793], ["F", "4e", 0, 0.25, 0.8848]], "relaxed_in": "r²SCAN", "starting_structure": "a calculated one from the Materials Project"}, "values": {"r²SCAN_gap_without_the_coupling_eV": 2.83, "r²SCAN_gap_with_the_coupling_eV": 2.35, "valence_top_at": "near k = (0, 0.71, 0)", "conduction_bottom_at": "zone-boundary point k = (0, 0, 1)", "valence_spin_splitting_meV": 0, "valence_spin_splitting_coefficient_α_eV_Å": 0, "conduction_spin_splitting_meV": 0, "conduction_spin_splitting_coefficient_α_eV_Å": 0}, "ground_state": {"method": "r²SCAN", "program": "dft", "energy_above_hull_meV_per_atom": 75, "magnetic_order": "none"}, "notes_on_the_results": {"notes": ["Without the coupling, neither edge is a threefold level that lies clear of the other bands, so no split-off energy is given.", "The remaining notes are on the crystal's structure and ground state.", "Without spin–orbit coupling, a wide gap in r²SCAN of an oxide of Bi is typically within about 10% of the measured edge of absorption."]}, "run_times": {"this_property": ["r²SCAN+SOC single point with band energies (20 atoms, 45 k-points, with a search for the band edges over many further k-points): 27 s on 16 vCPUs (AMD EPYC)."]}}